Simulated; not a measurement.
{"reaction": "PMe2(OH) → PMe2 + OH", "what": "Loss of OH from hydroxydimethylphosphine as a radical, in the gas", "ligands": {"Me": "methyl", "OH": "hydroxo"}, "about": "Each species is calculated as one uncharged molecule in vacuum, in its lowest form found, whatever its form in a real solid, liquid or vapour. Molecules are chosen to fill series, and some have never been made.", "series": ["Loss of OH from MMe2(OH) as a radical, in the gas", "Loss of X from PMe2X as a radical, in the gas", "Loss of OH from P(OH)Z2 as a radical, in the gas"], "method": {"program": "The DFT code, in Gaussian basis sets, with all electrons and scalar relativity (X2C).", "structures": "Shapes, conformers and spins were searched with the learned potential OrbMol-v2. The lowest few of each spin were then relaxed in PBE0-D3(BJ), which also gave the harmonic vibrations. That used x2c-TZVPPall on C and H, and the energies' basis on other atoms.", "energies": "Single points on those structures, each with a search for lower electronic states, in x2c-TZVPPall (quadruple zeta from K on) with added diffuse functions, and with no counterpoise correction. Open shells are unrestricted, and so is a singlet where that lowers it. Each species has the spin that is lowest in ωB97M-V, which is the main method. ωB97M(2) is a double hybrid.", "CCSD(T)": "On restricted Hartree–Fock orbitals, in x2c-TZVPPall, plus MP2's change on going to x2c-QZVPPall with added diffuse functions. Hf to Hg instead have cc-pwCVTZ-PP and cc-pwCVQZ-PP, with core potentials. The valence is correlated, with any shells just under it, and the rest is frozen. It isn't extrapolated to a complete basis.", "thermal_terms": "An ideal gas at 1 bar, of rigid rotors with PBE0-D3(BJ)'s unscaled harmonic vibrations. The entropy of modes under about 100 cm⁻¹ is damped by Grimme's formula. Only one conformer counts, so entropies and free energies of floppy molecules are rough. All the methods share these terms, and the spin–orbit shift.", "charges_and_bond_orders": "Intrinsic charges and spin populations come from the DFT code's own form of intrinsic atomic orbitals, and bond orders are Wiberg–Mayer indices in similar orbitals.", "spin_orbit_coupling": "Only degenerate radicals' first-order lowering is counted, from their PBE0 orbitals, or for a free atom from the DFT code's built-in PBE atom."}, "check_against_measurements": "This reaction counts as unchecked, as the check had too few cases like it. On 36 measured main-group bond enthalpies (nearly all to H, halogens or alkyls, and none of them to Ga or In), ωB97M-V is off by a mean of 10 kJ/mol (3.1%), and passes the marks that were set beforehand.", "check_of_the_search": "Of 139 random reactions that were searched again, with 2.5 times the effort and other random starts, 0 of 263 species and 2 of 32 saddles came out over 4 kJ/mol lower. The largest fall in a barrier was 41 kJ/mol (13%). The reaction enthalpies moved by a mean of 0.1 kJ/mol (0.04%). That leaves out 1 whose repeat hadn't ended.", "products_less_reactants": {"enthalpy_at_298_K_kJ_per_mol": {"ωB97M-V": 408.5, "PBE0-D3(BJ)": 388.7, "r²SCAN-D4": 384.7, "ωB97M(2)": 409.3, "CCSD(T)": 401.4}, "agreement": "The 5 values agree on its sign. They span 25 kJ/mol, or 6% of ωB97M-V's.", "its_parts_kJ_per_mol": {"ωB97M-V electronic energy": 422.7, "spin–orbit shift": -0.8, "PBE0-D3(BJ) zero-point energy": -19.2, "heating to 298 K": 5.8}, "PBE0-D3(BJ)_entropy_at_298_K_J_per_mol_K": 157, "ωB97M-V_Gibbs_energy_at_1_bar_kJ_per_mol": {"298 K": 362, "500 K": 330, "700 K": 299}, "D3(BJ)_dispersion's_part_of_PBE0's_value_kJ_per_mol": 4.2}, "the_broken_bond_in_PBE0-D3(BJ)": {"ligand": "OH", "distances_Å": {"P–O": 1.664}, "bond_order": 0.83, "relaxed_force_constant_N_per_m": 399, "ligand's_intrinsic_charge_e": -0.41, "ligand's_Bader_charge_e": -0.76, "electronic_energy_to_part_the_unrelaxed_fragments_kJ_per_mol": 404, "their_relaxation_afterwards_kJ_per_mol": {"the rest": -1, "the ligand": 0}}, "ceilings_on_the_rate": {"method": "A rough ceiling, as no path was searched: the equilibrium constant, times the rate at which the two products would rejoin if every collision of hard spheres 5 Å across did so, and at most kT/h. A barrier to rejoining, a change of spin or the need to line up makes the real rate lower, perhaps by powers of ten. It's the forward rate alone, in the high-pressure limit, so a small molecule at a reactor's pressure can be far slower, and a surface far faster. The rates aren't checked against measurements, and an error of 10 kJ/mol changes one 8-fold at 300 °C. The methods share their entropies, whose error can be tenfold too, and isn't in the spread.", "200 °C": {"log10_of_the_rate_per_s": {"ωB97M-V": -26.9, "PBE0-D3(BJ)": -24.7, "r²SCAN-D4": -24.3, "ωB97M(2)": -27.0, "CCSD(T)": -26.1}, "spread_across_methods_in_powers_of_ten": 2.7, "in_ωB97M-V": {"set_by": "the products' parting", "ΔH_kJ_per_mol": 409, "log10_of_the_prefactor_of_exp(−ΔH/RT)_per_s": 18.2}}, "300 °C": {"log10_of_the_rate_per_s": {"ωB97M-V": -19.1, "PBE0-D3(BJ)": -17.3, "r²SCAN-D4": -16.9, "ωB97M(2)": -19.1, "CCSD(T)": -18.4}, "spread_across_methods_in_powers_of_ten": 2.2, "in_ωB97M-V": {"set_by": "the products' parting", "ΔH_kJ_per_mol": 409, "log10_of_the_prefactor_of_exp(−ΔH/RT)_per_s": 18.2}}, "400 °C": {"log10_of_the_rate_per_s": {"ωB97M-V": -13.6, "PBE0-D3(BJ)": -12.0, "r²SCAN-D4": -11.7, "ωB97M(2)": -13.6, "CCSD(T)": -13.0}, "spread_across_methods_in_powers_of_ten": 1.9, "in_ωB97M-V": {"set_by": "the products' parting", "ΔH_kJ_per_mol": 408, "log10_of_the_prefactor_of_exp(−ΔH/RT)_per_s": 18.1}}}, "species": [{"species": "PMe2(OH)", "name": "hydroxydimethylphosphine", "formula": "C2H7OP", "spin": "singlet", "starts_relaxed": {"by the learned potential": 24, "by DFT, until clearly higher": 2}, "in_PBE0-D3(BJ)": {"bonds_to_the_centre": [{"ligand": "Me", "count": 2, "distances_Å": {"P–C": 1.829}, "bond_order": 0.96, "relaxed_force_constant_N_per_m": 292, "ligand's_intrinsic_charge_e": -0.2}, {"ligand": "OH", "count": 1, "distances_Å": {"P–O": 1.664}, "bond_order": 0.83, "relaxed_force_constant_N_per_m": 399, "ligand's_intrinsic_charge_e": -0.41}], "angles_degrees": {"C–P–C": [98], "C–P–O": [99]}, "centre's_charge_e": {"intrinsic": 0.81, "Bader": 1.81}, "dipole_moment_D": 0.24, "highest_filled_level_eV": -6.5, "orbital_gap_eV": 6.3, "zero_point_energy_kJ_per_mol": 234.8, "entropy_at_298_K_J_per_mol_K": 320, "strongest_harmonic_infrared_bands_[cm⁻¹,km/mol]": [[206, 39], [792, 126], [958, 31], [1076, 113], [3917, 118]], "atoms_Å": "P 0.000 0.000 0.000; C -0.459 -0.093 1.768; H -1.535 0.034 1.904; H 0.069 0.691 2.316; H -0.155 -1.057 2.177; C -0.798 1.596 -0.401; H -1.849 1.598 -0.104; H -0.273 2.399 0.121; H -0.727 1.784 -1.473; O -1.150 -1.030 -0.621; H -0.733 -1.674 -1.193"}}, {"species": "PMe2", "name": "dimethylphosphorus", "formula": "C2H6P", "spin": "doublet", "⟨S²⟩_in_ωB97M-V": 0.753, "starts_relaxed": {"by the learned potential": 16, "by DFT, until clearly higher": 1}, "in_PBE0-D3(BJ)": {"bonds_to_the_centre": [{"ligand": "Me", "count": 2, "distances_Å": {"P–C": 1.839}, "bond_order": 1.02, "relaxed_force_constant_N_per_m": 285, "ligand's_intrinsic_charge_e": -0.17}], "angles_degrees": {"C–P–C": [98]}, "centre's_charge_e": {"intrinsic": 0.34, "Bader": 1.01}, "centre's_intrinsic_spin_population": 0.97, "dipole_moment_D": 1.52, "highest_filled_level_eV": -5.94, "orbital_gap_eV": 3.81, "zero_point_energy_kJ_per_mol": 193.1, "entropy_at_298_K_J_per_mol_K": 293, "strongest_harmonic_infrared_bands_[cm⁻¹,km/mol]": [[718, 21], [967, 27], [1459, 22], [3030, 22], [3103, 15]], "atoms_Å": "P 0.000 0.000 0.000; C 0.549 -0.385 -1.713; H -0.306 -0.633 -2.349; H 1.062 0.476 -2.142; H 1.233 -1.237 -1.720; C -0.792 -1.613 0.393; H -1.197 -1.593 1.405; H -0.068 -2.429 0.323; H -1.608 -1.826 -0.304"}}, {"species": "OH", "name": "hydroxyl radical", "formula": "HO", "smiles": "[OH]", "spin": "doublet", "⟨S²⟩_in_ωB97M-V": 0.753}], "run_times": ["search over shapes, conformers and spins, with the learned potential OrbMol-v2, 3 runs (2 to 11 atoms): 14 to 24 s each on 4 vCPUs (AMD EPYC, Intel Xeon).", "PBE0-D3(BJ) relaxations and vibrations, in the DFT code, 3 runs (2 to 11 atoms): 5 to 53 s each on 4 vCPUs (AMD EPYC).", "single points in four functionals, with PBE0's charges and bond orders, in the DFT code, 3 runs (2 to 11 atoms): 8 to 57 s each on 4 vCPUs (AMD EPYC).", "CCSD(T) in a triple-zeta basis, and MP2 in a quadruple-zeta one, in the DFT code, 2 runs (9 to 11 atoms): 32 to 36 s each on 8 vCPUs (AMD EPYC).", "CCSD(T) in a triple-zeta basis, and MP2 in a quadruple-zeta one, in the DFT code (2 atoms): 3 s on 4 vCPUs (AMD EPYC).", "PBE0-D3(BJ) single points of the two unrelaxed fragments, in the DFT code (9 atoms): 7 s on 4 vCPUs (AMD EPYC)."]}